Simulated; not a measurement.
{"series": "MoO2I2* → MoO2I* + I* on Mo(110)", "what_changes": "the layer that covers the face", "about": "These values are gathered from the members' own records, and the series may have further members that aren't given here. A pair of members is compared in the methods that have both. The methods disagree on it if two put it in opposite orders, each by more than any stated margin, and it's otherwise too close to tell if one is within that margin. Signs are counted likewise. A percentage is null where the mean size is within the margin. Agreement between methods doesn't show that they're right.", "quantities": [{"quantity": "the top above the free molecule, in eV", "methods_and_checks": ["Plane-wave PAW DFT. rev-vdW-DF2 made the structures and vibrations, from starts that learned potentials proposed, and r²SCAN+rVV10, optB88-vdW and RPBE are single points on those structures. optB88-vdW is close kin to rev-vdW-DF2, so their agreement shows little. RPBE has no dispersion, so it binds large fragments too weakly, to the slab and to each other. A star marks what is adsorbed. Energies are electronic, with no zero-point energy unless they say so. PET-MAD ran with D3 dispersion. A covered cell keeps its whole layer, and no barrier to getting through that is counted. Against 15 barriers of small molecules on Ru, Rh, Ir and NiAl, derived from measurements (three are those of functionals that match molecular beams, one of them RPBE), the mean absolute error was 0.41 eV (46% of the mean size) in rev-vdW-DF2, 0.50 (55%) in r²SCAN+rVV10, 0.35 (39%) in optB88-vdW and 0.16 (18%) in RPBE. On average rev-vdW-DF2 put the 7 from the gas 0.56 eV (77%) too low, the 5 splittings on the surface 0.29 eV (31%) too low and the 3 recombinations 0.28 eV (22%) too high. In rev-vdW-DF2, 29 differences between them of over 0.2 eV (0.87 on average) were 58% off, and 86% had the right sign. So rev-vdW-DF2 missed our pass mark (0.2 eV and 25%, with differences under 50% off and 85% right in sign). RPBE met it. Trends between faces are barely tested. No measured case had a halogen, a precursor or a large ligand, or was on Mo or a silicide. That check is of clean faces. Among spectators only two values were checked, water's binding among O on Ru and CO's barrier to burning among O on Rh (with 0.44 of a layer, against the measured 0.5), and the mean absolute error was 0.18 eV (20% of the mean size) in rev-vdW-DF2, 0.33 (37%) in r²SCAN+rVV10, 0.18 (21%) in optB88-vdW and 0.27 (30%) in RPBE. These are too few for a pass."], "members": [{"member": "none", "rev-vdW-DF2": -5.93, "r²SCAN+rVV10": -6.62, "optB88-vdW": -5.85, "RPBE": -3.69}, {"member": "C2H5*, 4 in the cell, or 3.6 a nm²", "note": "On the lowest proposed path DFT found no saddle, and its start relaxed straight to the products. Its own record lists doubts. ", "rev-vdW-DF2": -5.07, "r²SCAN+rVV10": -5.61, "optB88-vdW": -5.2, "RPBE": -2.72}, {"member": "I*, 6 in the cell, or 5.3 a nm²", "note": "On the lowest proposed path DFT found no saddle, and its products relaxed straight back to the reactants. The path may rise further, so the barrier is a lower bound for it. Its own record lists doubts. ", "rev-vdW-DF2": -2.63, "r²SCAN+rVV10": -3.06, "optB88-vdW": -2.54, "RPBE": 0.15}, {"member": "CH3*, 8 in the cell, or 7.1 a nm²", "note": "The reactants are still whole on both sides of this saddle, so it only changes how they're bound. Its own record lists doubts.", "rev-vdW-DF2": -2.44, "r²SCAN+rVV10": -2.99, "optB88-vdW": -2.43, "RPBE": 0.35}, {"member": "C*, 10 in the cell, or 8.9 a nm²", "note": "Its own record lists doubts. ", "rev-vdW-DF2": -6.6, "r²SCAN+rVV10": -6.87, "optB88-vdW": -6.59, "RPBE": -4.42}, {"member": "CO*, 12 in the cell, or 10.7 a nm²", "note": "Its own record lists doubts. ", "r²SCAN+rVV10": -0.96, "optB88-vdW": -0.14, "RPBE": 3.33}, {"member": "H*, 12 in the cell, or 10.7 a nm²", "note": "Its own record lists doubts.", "rev-vdW-DF2": -4.45, "r²SCAN+rVV10": -4.97, "optB88-vdW": -4.39, "RPBE": -2.33}, {"member": "NH*, 12 in the cell, or 10.7 a nm²", "note": "Its own record lists doubts. ", "rev-vdW-DF2": -1.95, "r²SCAN+rVV10": -2.29, "optB88-vdW": -2.01, "RPBE": 0.01}, {"member": "O*, 12 in the cell, or 10.7 a nm²", "note": "In DFT a rough band between a minimum of the reactants and one of the products showed no saddle above both, so the top is the highest minimum on it. Its own record lists doubts. ", "rev-vdW-DF2": -2.96, "r²SCAN+rVV10": -3.5, "optB88-vdW": -2.84, "RPBE": -0.54}, {"member": "Si*, 12 in the cell, or 10.7 a nm²", "note": "On the lowest proposed path DFT found no saddle, and its products relaxed straight back to the reactants. The path may rise further, so the barrier is a lower bound for it.", "rev-vdW-DF2": -3.26, "r²SCAN+rVV10": -3.91, "optB88-vdW": -3.09, "RPBE": -1.41}, {"member": "Al*, 16 in the cell, or 14.3 a nm²", "note": "Its own record lists doubts.", "rev-vdW-DF2": -3.75, "r²SCAN+rVV10": -4.5, "optB88-vdW": -3.95, "RPBE": -2.12}, {"member": "Zn*, 16 in the cell, or 14.3 a nm²", "note": "Its own record lists doubts.", "rev-vdW-DF2": -1.59, "r²SCAN+rVV10": -2.18, "optB88-vdW": -1.7, "RPBE": 0.05}]}]}